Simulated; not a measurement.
{"formula": "Pd8Cu", "space_group": "I4/mmm", "property": "a calculation that gave no result", "of": {"calculation": "magnetocrystalline anisotropy", "settings": {"functional": "r2SCAN", "self-consistent": false}}, "method": {"name": "magnetocrystalline anisotropy, for the crystal as relaxed in r²SCAN", "program": "dft"}, "caution": "The crystal's structure or ground state is in some doubt; see the notes after the results.", "structure": {"cell": {"a": 8.233, "c": 3.872}, "sites": [["Pd", "8h", 0.3369, 0.3369, 0], ["Pd", "8i", 0.3298, 0, 0], ["Cu", "2a", 0, 0, 0]], "relaxed_in": "r²SCAN", "starting_structure": "a calculated one from the Alexandria database"}, "ground_state": {"method": "r²SCAN", "program": "dft", "energy_above_hull_meV_per_atom": 2, "magnetic_order": "ferromagnetic", "kind_of_order_is_decided_in_this_method": false}, "notes_on_the_results": {"notes": ["The anisotropy is not settled, since in r²SCAN the moments shrink to 0.06 μB or less, from 0.06 in the ground state.", "The remaining notes are on the crystal's structure and ground state.", "The magnetic order is undecided, since the lowest states are too close to rank with confidence. DFT often gives a metal weak moments that the real one lacks, so this one's may not be real."]}, "run_times": {"this_calculation": ["r²SCAN single point with force-theorem magnetic anisotropy (9 atoms, 360 k-points, spin-polarised): 1.7 min on 4 vCPUs (AMD EPYC)."]}}